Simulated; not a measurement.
{"property": "how strain changes a hop's barrier", "host": "wurtzite BeO", "formula": "BeO", "defect": "an interstitial P", "symbol": "P_i", "method": "Plane-wave PAW DFT, in a supercell of 224 sites with one k-point away from Γ, Gaussian smearing of 0.01 eV and no symmetry, at 0 K and without vibrations, dispersion or spin–orbit coupling. The starts are the lowest form and the highest saddle of the lowest path for long-range travel that a search with elastic bands had found in r²SCAN, without strain and with an older build. r²SCAN relaxed the atoms to 0.005 eV/Å without strain, and to 0.01 at each strain of the series. The saddle, to twice those forces, came from a minimum-mode search that tested its curvature and order once but not its ends, and was mostly followed by relaxations across that mode and our own Newton steps along it. HSE06 and PBEsol each moved the atoms again, without strain. Each method has its own lattice and elastic constants, and its cutoff's middle is 570 eV in r²SCAN, 510 eV in HSE06 and 510 eV in PBEsol. Each relaxed cell was searched for lower electronic states. A strained one starts from the unstrained structure and magnetic order, so another form may come lower under strain. Dipoles come from the stress less the perfect supercell's, averaged over the defect's own symmetry. Charged formation energies have Kumagai and Oba's correction, with r²SCAN's static permittivity and its slope in the strain. Their dipoles take the band edge's own slope, in place of the program's estimated offset. A barrier is a plain difference of energies.", "known_error": "This kind missed its check against measurements. The main methods missed five measured migration volumes, all small, by 93% of their mean size on average. Only one was in a host with a gap, germanium, where r²SCAN has the right sign but over twice the size. No saddle's anisotropy was checked. A migration volume can depend on the supercell's size, mostly in oxides and Ge. In r²SCAN a larger supercell changed 13 of 77 migration volumes by over 10% and 0.5 Å³, with a median of 19% among those. Ten of them were among the 32 in oxides, and two among the five in Ge.", "definitions": "Strain and stress are positive in tension. The conventional cell's a lies along x and its b in the plane of x and y, and tensors are listed as xx, yy, zz, yz, xz and xy. The elastic dipole is minus the formation energy's slope in the strain, with the atoms' chemical potentials fixed. The relaxation volume is that energy's slope in the pressure, where 1 Å³ is 6.24 meV/GPa. It's the crystal's change of volume at a fixed number of sites. An atom's listed neighbours are only its nearest, and may leave out bonds that are over about a tenth longer. A charged defect's values depend on where its electrons go, and have the Fermi level tied to the valence band's top unless they name the conduction band. Where a strain splits either edge, dipoles and slopes take its mean. The barrier is the saddle's energy over the lowest form's, which needn't lie beside it, and leaves out the defect's formation. The migration dipole is the saddle's less the mean over the lowest form's orientations, and a positive migration volume means that pressure raises the barrier. Under biaxial strain the crystal is a film on the named plane with a free face, and under uniaxial stress a bar along the named direction with free sides, both by linear elasticity. Slopes are for the printed orientation under each equivalent plane or direction. The series takes at each sign the one that lowers the energy most, as if the defect could turn, and does so for the form and the saddle separately, so it gives the easiest copy of this hop, which needn't be enough for long-range travel. The barrier's slopes hold only while a strain splits the lowest form's orientations by less than kT.", "notes": ["Another form lay within 0.15 eV of the lowest, and could fall below it under strain.", "This charge needn't be the stable one at a given Fermi level."], "host_crystal": {"space_group": "P6_3mc", "a_b_c_Å": {"r²SCAN": [2.691, 2.691, 4.371], "HSE06": [2.684, 2.684, 4.357], "PBEsol": [2.692, 2.692, 4.371]}, "volume_per_atom_Å3": {"r²SCAN": 6.85, "HSE06": 6.8, "PBEsol": 6.86}, "bulk_modulus_GPa": {"r²SCAN": 225, "HSE06": 228, "PBEsol": 217}, "elastic_constants_in_r²SCAN_GPa": {"C11": 462, "C12": 125, "C13": 87, "C33": 501, "C44": 149, "C66": 168}, "band_gap_eV": {"r²SCAN": 8.56, "HSE06": 9.65, "PBEsol": 7.52}, "gap_under_pressure_meV_per_GPa": {"r²SCAN": 49.3, "HSE06": 50.0, "PBEsol": 48.1}}, "lowest_form": {"charge": -1, "net_spin_μB": 0, "structure_in_r²SCAN": {"point_group_within_0.1_Å": "m", "in_words": "One P has 1 O at 1.62 Å and 3 Be at 1.93 to 1.94 Å, and lies 0.22 Å from a site of O, which in the perfect crystal has 4 neighbours at a mean 1.65 Å. One Be has 4 O at 1.53 to 1.73 Å, and lies 0.58 Å from a site of Be, which in the perfect crystal has 4 neighbours at a mean 1.65 Å. One O lies between the sites, with 1 Be at 1.53 Å, 1 P at 1.62 Å and 2 Be at 1.71 Å. The host's other largest moves are Be by 0.41 Å, Be by 0.41 Å, O by 0.37 Å and O by 0.37 Å.", "nearest_atoms_Å": ["Be -0.29 -0.17 -1.19", "O 0.58 0.34 -0.04", "P -0.29 -0.17 1.23", "O -1.72 -1.00 -1.23", "Be 0.88 1.95 -0.54", "Be 2.12 -0.21 -0.54", "O -0.54 1.52 -1.43", "O 1.05 -1.23 -1.43", "Be 1.26 -1.18 1.80", "Be -0.39 1.68 1.80", "Be -1.95 -1.13 1.52"]}, "Bader_charges_and_volumes_in_r²SCAN": "P -0.79 e and 16.8 Å³; Be +1.76 e and 1.4 Å³; O -1.72 e and 9.1 Å³; the perfect host's Be +1.76 e and 1.4 Å³; the perfect host's O -1.76 e and 12.3 Å³", "elastic_dipole_eV": {"r²SCAN": [31.6, 38.1, 36.9, 3.7, 6.5, -5.7], "HSE06": [31.4, 38.0, 37.2, 3.7, 6.5, -5.7], "PBEsol": [30.0, 36.0, 34.0, 3.6, 6.2, -5.2]}, "relaxation_volume_Å3": {"r²SCAN": 25.3, "HSE06": 25.0, "PBEsol": 24.6}, "relaxation_volume_with_the_Fermi_level_at_the_conduction_band_Å3": {"r²SCAN": 17.4, "HSE06": 17.0, "PBEsol": 16.9}}, "saddle": {"charge": -1, "net_spin_μB": 0, "structure_in_r²SCAN": {"point_group_within_0.1_Å": "1", "in_words": "One P lies between the sites, with 1 O at 1.72 Å and 4 Be at 1.86 to 2.08 Å. One O lies between the sites, with 1 Be at 1.48 Å, 1 Be at 1.63 Å and 1 P at 1.72 Å. One Be lies between the sites, with 2 O at 1.57 Å and 1 P at 1.86 Å. A site of O, which in the perfect crystal has 4 neighbours at a mean 1.65 Å, is empty, with 3 Be at 1.77 to 1.93 Å from its middle. A site of Be, which in the perfect crystal has 4 neighbours at a mean 1.65 Å, is empty, with 3 O at 1.94 to 1.97 Å from its middle. The host's other largest moves are O by 0.34 Å, O by 0.33 Å, O by 0.32 Å and O by 0.30 Å.", "nearest_atoms_Å": ["Be -0.04 1.38 -0.35", "O 0.20 -1.33 -0.64", "P -0.09 -0.20 0.62", "Be 0.02 -0.81 -2.01", "O -1.53 1.89 -0.26", "O 1.45 1.87 -0.27", "Be 1.41 -1.56 0.43", "Be -1.59 -1.51 0.66", "O -0.07 0.89 2.41", "Be -0.02 -0.80 2.62", "O -1.55 -1.62 2.30"]}, "Bader_charges_and_volumes_in_r²SCAN": "P -0.86 e and 16.2 Å³; O -1.67 e and 10.0 Å³; Be +1.71 e and 1.4 Å³", "elastic_dipole_eV": {"r²SCAN": [34.8, 41.2, 34.3, -9.9, -3.3, -2.5], "HSE06": [34.8, 41.0, 34.5, -10.0, -3.4, -2.6], "PBEsol": [34.5, 37.9, 32.7, -9.0, -3.4, -2.5]}, "relaxation_volume_Å3": {"r²SCAN": 26.2, "HSE06": 25.9, "PBEsol": 25.8}, "relaxation_volume_with_the_Fermi_level_at_the_conduction_band_Å3": {"r²SCAN": 18.3, "HSE06": 17.9, "PBEsol": 18.1}}, "hop": {"largest_moves_between_its_ends": "P by (0.0, -1.4, -1.7) Å, O by (0.0, -1.0, -1.0) Å and O by (0.0, -0.9, -0.9) Å", "barrier_eV": {"r²SCAN": 1.05, "HSE06": 1.07, "PBEsol": 0.98}, "migration_dipole_eV": {"r²SCAN": [-0.1, 6.4, -2.6, -9.9, -3.3, -2.5], "HSE06": [0.1, 6.3, -2.6, -10.0, -3.4, -2.6], "PBEsol": [1.5, 4.9, -1.3, -9.0, -3.4, -2.5]}, "migration_volume_Å3": {"r²SCAN": 0.9, "HSE06": 0.9, "PBEsol": 1.3}, "slopes_of_the_barrier": {"meV_per_%_of_biaxial_strain": {"(0 0 1)": {"r²SCAN": -72, "HSE06": -73, "PBEsol": -69}}, "meV_per_%_of_strain_under_uniaxial_stress": {"[1 0 0]": {"r²SCAN": 13, "HSE06": 12, "PBEsol": -4}, "[1 1 0]": {"r²SCAN": -20, "HSE06": -19, "PBEsol": -9}, "[0 1 0]": {"r²SCAN": -74, "HSE06": -75, "PBEsol": -64}}}, "classical_rates_with_an_assumed_prefactor_of_1e13_per_s": {"at_400_°C": {"log10_of_hops_per_s": {"r²SCAN": 5.1, "HSE06": 5.0, "PBEsol": 5.6}, "factor_at_1_GPa_of_pressure": {"r²SCAN": 0.91, "HSE06": 0.91, "PBEsol": 0.87}, "range_of_the_methods_in_decades": 0.6}}}, "agreement_of_the_methods": "Each of the defect's volumes and slopes has 3 methods. Of the 9 that aren't close to zero, they differ on the sign of 1 (the uniaxial slope for the barrier on [1 0 0]), and their range is a median 6% of the largest size.", "series_in_r²SCAN": {"hydrostatic_pressure": {"volume_change_%": [-1.5, 0.0, 1.5], "pressure_GPa": [3.47, 0.0, -3.27], "lowest_form": {"mean_distance_from_P_to_its_1_nearest_O_Å": [1.617, 1.622, 1.628]}, "saddle": {"mean_distance_from_P_to_its_1_nearest_O_Å": [1.7, 1.718, 1.737]}, "barrier_eV": [1.07, 1.05, 1.032]}, "biaxial_strain_on_(0 0 1)": {"strain_%": [-2.0, -1.0, 0.0, 1.0, 2.0], "stress_GPa": [-12.19, -5.82, 0.0, 5.32, 10.16], "volume_change_per_unit_strain": 1.65, "lowest_form": {"mean_distance_from_P_to_its_1_nearest_O_Å": [1.607, 1.614, 1.622, 1.63, 1.639]}, "saddle": {"mean_distance_from_P_to_its_1_nearest_O_Å": [1.74, 1.723, 1.718, 1.715, 1.725]}, "barrier_eV": [1.142, 1.114, 1.05, 0.972, 0.886]}, "uniaxial_stress_along_[1 0 0]_unless_another_is_named": {"strain_%": [-1.0, 0.0, 1.0], "stress_GPa": [-4.33, 0.0, 4.08], "volume_change_per_unit_strain": 0.62, "lowest_form": {"direction": ["[1 0 0]", null, "[0 1 0]"], "mean_distance_from_P_to_its_1_nearest_O_Å": [1.619, 1.622, 1.624]}, "saddle": {"direction": ["[1 0 0]", null, "[0 1 0]"], "mean_distance_from_P_to_its_1_nearest_O_Å": [1.697, 1.718, 1.716]}, "barrier_eV": [1.079, 1.05, 1.055]}}, "run_times": ["r²SCAN relaxation and search for lower states of the perfect supercell, in the DFT code (224 atoms): 176 s on 8 vCPUs (AMD EPYC).", "r²SCAN relaxation and search for lower states, in the DFT code (225 atoms): 113 s on 8 vCPUs (AMD EPYC).", "r²SCAN relaxations and searches for lower states under strain of the perfect supercell, in the DFT code, 4 runs (224 atoms): 192 to 613 s each on 8 vCPUs (AMD EPYC).", "r²SCAN relaxations and searches for lower states under strain, in the DFT code (225 atoms): 2,005 s on 8 vCPUs (Intel Xeon).", "r²SCAN saddle search and search for lower states, in the DFT code (225 atoms): 1,385 s on 8 vCPUs (Intel Xeon).", "r²SCAN saddle searches and searches for lower states under strain, in the DFT code (225 atoms): 4,744 s on 8 vCPUs (Intel Xeon).", "HSE06 relaxation and search for lower states of the perfect supercell, in the DFT code (224 atoms): 24 s on one H200.", "HSE06 relaxation and search for lower states, in the DFT code (225 atoms): 1,068 s on 8 vCPUs (Intel Xeon).", "HSE06 saddle search and search for lower states, in the DFT code (225 atoms): 1,129 s on 8 vCPUs (Intel Xeon).", "PBEsol relaxation and search for lower states of the perfect supercell, in the DFT code (224 atoms): 72 s on 8 vCPUs (AMD EPYC).", "PBEsol relaxation and search for lower states, in the DFT code (225 atoms): 130 s on 8 vCPUs (Intel Xeon).", "PBEsol saddle search and search for lower states, in the DFT code (225 atoms): 192 s on 8 vCPUs (Intel Xeon)."]}